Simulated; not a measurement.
{"formula": "C10H12O4", "space_group": "P-1", "property": "band gap", "method": {"name": "HSE06, without phonons or spin–orbit coupling, but for the values that name the coupling", "program": "dft", "known_error": ""}, "notes": ["Coordinates of k are in the reciprocal axes of the conventional cell."], "caution": "The crystal's structure or ground state is in some doubt; see the notes after the results.", "values": {"band_gap_eV": 2.5, "gap_type": "direct", "valence_top_at": "zone-boundary point k = (0.5, −0.5, 0)", "conduction_bottom_at": "zone-boundary point k = (0.5, −0.5, 0)", "least_direct_gap_eV": 2.5, "band_gap_with_spin_orbit_eV": 2.5}, "structure": {"cell": {"a": 5.848, "b": 7.281, "c": 11.222, "alpha": 93.4, "beta": 91.65, "gamma": 105.1}, "sites": [["C", "2i", -0.0096, 0.1903, 0.4379], ["C", "2i", 0.0518, 0.757, 0.9811], ["C", "2i", 0.081, 0.7447, 0.4468], ["C", "2i", 0.1466, 0.7009, 0.8696], ["C", "2i", 0.2168, 0.2508, 0.4059], ["C", "2i", 0.2901, 0.2858, 0.9071], ["C", "2i", 0.3038, 0.1961, 0.2955], ["C", "2i", 0.3733, 0.7789, 0.8426], ["C", "2i", 0.4012, 0.7492, 0.3246], ["C", "2i", 0.4687, 0.7282, 0.7335], ["H", "2i", 0.0285, 0.5938, 0.809], ["H", "2i", 0.1452, 0.9052, 0.6208], ["H", "2i", 0.1956, 0.3103, 0.827], ["H", "2i", 0.1839, 0.092, 0.2333], ["H", "2i", 0.2914, 0.1363, 0.9064], ["H", "2i", 0.3427, 0.3491, 0.4685], ["H", "2i", 0.3309, 0.813, 0.2512], ["H", "2i", 0.348, 0.5945, 0.3085], ["H", "2i", 0.3507, 0.6225, 0.6715], ["H", "2i", 0.4702, 0.3775, 0.9144], ["H", "2i", 0.4067, 0.201, 0.6659], ["H", "2i", 0.4892, 0.8853, 0.9048], ["O", "2i", 0.0529, 0.3519, 0.6321], ["O", "2i", 0.1616, 0.8726, 0.0593], ["O", "2i", 0.178, 0.3358, 0.0123], ["O", "2i", 0.3162, 0.8047, 0.4365]], "relaxed_in": "r²SCAN+rVV10", "starting_structure": "a measured one from the Crystallography Open Database"}, "ground_state": {"method": "r²SCAN+rVV10", "program": "dft", "energy_above_hull_meV_per_atom": 228, "band_gap_eV": 1.87, "magnetic_order": "none"}, "notes_on_the_results": {"notes": ["Spin–orbit coupling doesn't change the gap in r²SCAN on this structure, and so is taken not to change HSE06's.", "The remaining notes are on the crystal's structure and ground state.", "Its volume ends 8% smaller than in the measured structure from which it began. The calculation leaves out thermal and zero-point expansion.", "Another structure of this formula, in space group P2_1/c, made of separate C₅H₆O₂ molecules, lies 18 meV per atom below the crystal."]}, "run_times": {"this_property": ["HSE06 single point with band energies (52 atoms, 24 k-points, bands at 4 k-points): 30 s on 32 vCPUs (AMD EPYC).", "r²SCAN single point, 2 runs (52 atoms): 7 s (24 k-points) and 15 s (100 k-points) on 16 vCPUs (AMD EPYC).", "r²SCAN single point with band energies, 2 runs (52 atoms, 24 k-points): 8 s (bands at 7 k-points) and 19 s (bands at 111 k-points) on 16 vCPUs.", "r²SCAN+SOC single point with band energies (52 atoms, 24 k-points, with a search for the band edges over many further k-points): 16 s on 16 vCPUs (AMD EPYC).", "Together these used 33 vCPU-minutes.", "Of these, the runs added for a study of the band edges with spin–orbit coupling (methods run: r²SCAN, r²SCAN+SOC) used 17 vCPU-minutes.", "A calculation may also rest on runs that weren't added for it."]}}